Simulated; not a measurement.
{"formula": "BiOCl", "space_group": "P4/nmm", "property": "the optical frequencies, with the atoms that move in each", "method": {"name": "lattice dynamics at Γ, starting from the crystal as relaxed in LAK", "program": "VASP 6.6.1", "run_in": "LAK", "as_run": ["VASP calculated the vibrations at Γ from displacements in LAK, for the relaxed crystal."], "in_general": "The harmonic frequencies at the zone centre of the primitive cell are calculated in the ground state's own method and magnetic order, for a metal or an insulator. They leave out the longitudinal shift, anharmonicity and the rest of the zone, so they can't show that a crystal is stable. Against 15 or more crystals' measurements, r²SCAN's and HSE06's highest frequency was typically 2 or 3% off, more if soft. Our DFT code gives the force constants, or VASP the forces on displaced atoms, from which our own scripts take them. The scripts impose the crystal's symmetry and the acoustic sum rule, and find the modes."}, "notes": ["VASP calculated the vibrations at Γ from displacements in LAK, for the relaxed crystal."], "values": {"lowest_optical_vibration_at_Γ_in_cm⁻¹": 62, "highest_vibration_at_Γ_without_the_longitudinal_shift_in_cm⁻¹": 476}, "structure": {"origin_choice": 2, "cell": {"a": 3.956, "c": 7.586}, "sites": [["Bi", "2c", 0.25, 0.25, 0.1664], ["O", "2a", 0.75, 0.25, 0], ["Cl", "2c", 0.25, 0.25, 0.6513]], "relaxed_in": "LAK", "starting_structure": "a measured one from the Crystallography Open Database"}, "notes_on_the_results": {"notes": ["Optical vibrations at Γ in cm⁻¹, each with the element that has the largest share of its kinetic energy: 62 (×2, 100% Bi), 69 (×2, 77% Cl), 128 (84% Cl), 135 (×2, 99% Cl), 143 (75% Bi), 196 (75% Cl), 264 (×2, 89% O), 387 (100% O), 429 (×2, 100% O), 476 (94% O). In a polar crystal these are the transverse frequencies.", "Each element's frequency in cm⁻¹, if one of its atoms moved in every primitive cell, all in step, with the other atoms held, as a root mean square over sites and directions: Bi 91, O 377 and Cl 135. That leaves out the forces between an atom and its own copies, the nearest 4.0 Å away, so an atom that moved alone could be far faster. The root mean square of all the frequencies at Γ, with the three acoustic ones as zero, is 237 cm⁻¹."]}, "run_times": {"this_calculation": ["VASP, LAK forces in one displaced cell for Γ phonons, 12 runs (6 atoms, 72 k-points): 29 s to 2.3 min each on 16 vCPUs, summing to 10 min."]}}